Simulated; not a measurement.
{"formula": "Ba5NiAg", "space_group": "C2/c", "property": "electric field gradients and quadrupole couplings", "method": {"name": "r²SCAN", "program": "our DFT code", "known_error": "These runs use our DFT code's usual PAW data, as the ground state did."}, "notes": ["The gradients are for atoms at rest. Vzz is the tensor's principal value of largest size. A coupling is the size of eQVzz/h, for the isotope's tabulated quadrupole moment Q (Stone, IAEA, INDC(NDS)-0833, 2021). A site's number counts its element's sites in the structure's order.", "The gradients are those of the magnetic state, whose order, uneven filling of the orbitals or slight distortion can give a site a gradient or an asymmetry that the structure's symmetry forbids. Where it makes a site's atoms differ, the largest is given. An NQR line leaves out the hyperfine field of that order, which would split it."], "caution": "Some of these results are doubtful; see the notes after them.", "values": {"sites": {"Ba1": {"Vzz_1e21_V_per_m2": 4.72, "asymmetry": 0.21, "Vzz_axis": "at 77° to its shortest bond (to Ni)", "isotope": "137Ba", "quadrupole_coupling_size_MHz": 26.9, "highest_NQR_line_MHz": 13.6}, "Ba2": {"Vzz_1e21_V_per_m2": -4.33, "asymmetry": 0.82, "Vzz_axis": "at 27° to its shortest bond (to Ni)", "isotope": "137Ba", "quadrupole_coupling_size_MHz": 24.7, "highest_NQR_line_MHz": 13.7}, "Ba3": {"Vzz_1e21_V_per_m2": -5.81, "asymmetry": 0.27, "Vzz_axis": "along its bonds to Ag and Ni", "isotope": "137Ba", "quadrupole_coupling_size_MHz": 33.2, "highest_NQR_line_MHz": 16.8}, "Ni": {"Vzz_1e21_V_per_m2": 1.34, "asymmetry": 0.91, "isotope": "61Ni", "quadrupole_coupling_size_MHz": 5.25, "highest_NQR_line_MHz": 2.96}, "Ag": {"Vzz_1e21_V_per_m2": -4.94, "asymmetry": 0.49}}}, "structure": {"cell": {"a": 13.81, "b": 9.741, "c": 11.401, "beta": 113.06}, "sites": [["Ba", "4e", 0, 0.0861, 0.25], ["Ba", "8f", 0.0517, 0.3025, 0.9672], ["Ba", "8f", 0.2386, 0.0723, 0.6399], ["Ni", "4a", 0, 0, 0], ["Ag", "4e", 0, 0.43, 0.25]], "relaxed_in": "r²SCAN", "starting_structure": "a calculated one from the Alexandria database"}, "ground_state": {"method": "r²SCAN", "program": "our DFT code", "energy_above_hull_meV_per_atom": null, "magnetic_order": "ferromagnetic", "kind_of_order_is_decided_in_this_method": false}, "notes_on_the_results": {"notes": ["The gradient at Ni is less sure than the known error says. In our repeats of gradients over 0.3 × 10²¹ V/m² that passed our other checks, our DFT code's and VASP's sizes differed by over a quarter at 17 of 48 sites of Ni, against 4% of the sites of most other elements.", "At Ni and Ag, a coarser mesh of k-points may change the gradient by up to a quarter, or by 0.04 × 10²¹ V/m² where it is small.", "Where the asymmetry is near 1, Vzz's sign and axis say little.", "The remaining notes are on the crystal's structure and ground state.", "The magnetic order is undecided, since no order with opposed spins was tried. DFT often gives a metal weak moments that the real one lacks, so this one's may not be real.", "We don't give the energy above the hull, which is in doubt."]}, "run_times": {"this_property": ["Our DFT code, r²SCAN single point with electric field gradients (14 atoms, 288 k-points, spin-polarised): 12 min on 16 vCPUs (Intel Xeon).", "Our DFT code, r²SCAN single point with electric field gradients on a coarser k-mesh as a check (14 atoms, 144 k-points, spin-polarised): 3.3 min on 16 vCPUs (Intel Xeon).", "Together these used 4.0 vCPU-hours."]}}